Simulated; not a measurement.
{"formula": "LaMg4Zn2", "space_group": "Cmmm", "property": "orbital make-up of the electronic states", "method": {"name": "r²SCAN, with Löwdin's projections of the states", "program": "our DFT code", "known_error": "In our tests on 61 crystals, our DFT code and VASP agreed within 0.05 eV on a centre and 1 point on a share nine times in ten, but another choice of orbitals often changes a share by 10 to 60% of itself, and typically moves a centre by 0.1 eV, or by 0.3 for an early metal's d and 0.7 for a metal's p."}, "notes": ["Our DFT code projects the states on free atoms' orbitals, made orthogonal by Löwdin's method, and our own script averages over energy, so counts and shares are approximate.", "A shell's centre is the mean energy of the middle 80% of its filled states, over all its element's atoms, and its marks are the means around their 10% and 90% points. Its count includes its share of the bonds, so a formally empty shell has one too.", "In our tests against measurement (in arXiv:1505.05245 and arXiv:2007.11150), r²SCAN put the d states of Zn and Cd 1.6 to 3.2 eV too high.", "Energies are from the Fermi level, and states are counted down to −12 eV, or −17 for La 5d and Zn 3d. A shell may have gaps between its marks, so its centre is a mean and needn't be a level. Weight in a distant band can pull a mark far out, and the centre too.", "Densities of states are of both spins, and are converged to about 5%, except beside narrow peaks and in dips. Those at the Fermi level are averaged over about 0.1 eV, so beside a steep edge they take in its tail.", "The d shell of La is wide enough to take in part of the neighbours' states, so its weight in the filled states and at the Fermi level can be too high.", "The f shell of La is empty in the free atom, so its count is mixed in from other states, and its weight in the filled states and at the Fermi level depends much on the projection."], "caution": "Some of these results are doubtful; see the notes after them.", "structure": {"cell": {"a": 4.439, "b": 15.764, "c": 4.549}, "sites": [["La", "2a", 0, 0, 0], ["Mg", "4i", 0, 0.3211, 0], ["Mg", "4j", 0, 0.1792, 0.5], ["Zn", "4j", 0, 0.423, 0.5]], "relaxed_in": "r²SCAN", "starting_structure": "a calculated one from the Alexandria database"}, "values": {"filled_shells": {"La 5d": {"electrons_per_atom": 2.9, "centre_eV": -1.35, "lower_mark_eV": -4.5, "upper_mark_eV": -0.2}, "La 4f": {"electrons_per_atom": 0.1, "centre_eV": -1.01, "lower_mark_eV": -3.7, "upper_mark_eV": -0.1}, "Zn 3d": {"electrons_per_atom": 10.0, "centre_eV": -7.22, "lower_mark_eV": -7.6, "upper_mark_eV": -7.0}}, "states_at_the_fermi_level_per_eV_per_atom": 0.55, "mean_states_per_eV_per_atom_in_ranges_from_the_fermi_level": {"−1.5 to 0 eV": 0.54, "−0.3 to 0 eV": 0.63, "0 to 0.3 eV": 0.49, "0 to 1.5 eV": 0.41}, "shares_at_the_fermi_level_percent": {"La 5d": 42, "La 4f": 3, "the rest": 54}, "states_at_the_fermi_level_per_eV_per_atom_of_its_element": {"La 5d": 1.64, "La 4f": 0.11, "Zn 3d": 0.009}}, "ground_state": {"method": "r²SCAN", "program": "our DFT code", "energy_above_hull_meV_per_atom": 3, "magnetic_order": "none"}, "notes_on_the_results": {"notes": ["Within 1.5 eV of the Fermi level the density of states, per eV and atom and averaged over about 0.1 eV, is highest (0.67) at the upper end of that range. Within 1.5 eV of the Fermi level it is lowest (0.23) at +1.15 eV.", "The rest of the states lies in shells that aren't named, such as most elements' outer s, or in no orbital, as between the atoms. At the Fermi level it is so large that the named shells are a poor description. Most metals' empty p shells aren't projected on, so their neighbours' counts and shares take in part of that weight."]}, "run_times": {"this_property": ["Our DFT code, r²SCAN single point with density of states (7 atoms, 8×8×8 k-mesh, 15×15×15 k-mesh for the density of states): 23 s on 16 vCPUs (AMD EPYC)."]}}